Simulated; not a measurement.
{"formula": "RbHo(SeO4)2", "space_group": "P-3", "property": "refractive index and optical absorption", "method": {"name": "r²SCAN by independent particles, moved to HSE06's gap, without excitons, local fields, phonons or spin–orbit coupling", "program": "our DFT code", "known_error": "We have no test with 4f electrons held in the core, and in our tests on 54 other crystals with direct gaps over 1.2 eV, it missed the refractive index measured below the gap by 3% on average."}, "notes": ["The 4f electrons of Ho are held in the core, so every transition from or to them is missing, and the real crystal can absorb light below these onsets.", "The onsets share the error of HSE06's gap. In our tests on 19 crystals other than halides to which it gave over 6 eV, HSE06 missed the measured gap, mostly an edge of absorption, by 0.65 eV on average, and was usually too narrow.", "The remaining notes are on the crystal's structure and ground state.", "Ho is calculated as trivalent, with its 4f electrons held in the core, so their moment and levels are left out. Its PAW file is pslibrary's, regenerated with an added f projector that was set by agreement with VASP.", "The gap in r²SCAN is usually too narrow, but the 4f levels that are left out, above all Pr's and Tb's, can really lie inside a wide gap, and make the real one narrower still."], "values": {"refractive_index_at_long_wavelengths": 1.62, "electronic_permittivity": 2.62, "refractive_index_at_589_nm": 1.64, "refractive_index_at_589_nm_by_polarisation": {"across c": 1.63, "along c": 1.65}, "birefringence_at_long_wavelengths": 0.024, "birefringence_at_589_nm": 0.025, "abbe_number": 56, "onset_of_direct_absorption_at_1_per_μm_eV": 6.74, "onset_above_band_gap_eV": 0.58, "onset_of_direct_absorption_at_10_per_μm_eV": 7.14, "direct_absorption_at_589_nm_per_μm": 0, "efficiency_of_an_ideal_solar_cell_0.5_μm_thick_by_direct_absorption_percent": 0.0}, "structure": {"cell": {"a": 5.388, "c": 8.444}, "sites": [["Rb", "1a", 0, 0, 0], ["Ho", "1b", 0, 0, 0.5], ["Se", "2d", "1/3", "2/3", 0.2686], ["O", "2d", "1/3", "2/3", 0.0776], ["O", "6g", 0.0775, 0.3566, 0.3374]], "relaxed_in": "r²SCAN", "starting_structure": "a calculated one from the Alexandria database"}, "ground_state": {"method": "r²SCAN", "program": "our DFT code", "energy_above_hull_meV_per_atom": 0, "magnetic_order_without_4f_moments": "none"}, "notes_on_the_results": {"notes": ["Every transition is moved up by 1.28 eV, which makes the least direct gap 6.16 eV, as in HSE06. That is also its band gap.", "The transition across r²SCAN's least direct gap, at Γ, is weak: its Kane energy 2|p|²/m is 0.02 eV, as a mean over polarisations (0.04 across c and 0.00 along c). That is summed over the 2 transitions within about 0.03 eV of the lowest. The first transition at that point whose mean Kane energy is 1 eV or more lies 0.98 eV higher.", "Direct absorption that is under 1 per μm, but can still matter in a thick piece, begins at the least direct gap of 6.16 eV.", "The polarisations' onsets lie close together: their spread, from where one reaches 1 per μm to where all do, is 0.01 eV.", "Up to 13 eV, the mean ε₂, smoothed by 0.1 eV, has peaks of 2.5 at 8.1 eV, 2.5 at 9.0 eV, 4.1 at 10.3 eV and 3.1 at 11.9 eV."]}, "run_times": {"this_property": ["Our DFT code, HSE06 single point with band energies (12 atoms, 24 k-points, bands at 1 k-point): 39 s on 16 vCPUs (Intel Xeon).", "Our DFT code, r²SCAN single point with independent-particle optics (12 atoms, 81 k-points, 98 bands, k·p interpolation between the k-points): 47 s on 4 vCPUs (Intel Xeon).", "Our DFT code, r²SCAN single point with independent-particle optics (12 atoms, 81 k-points, 1 k-point for the optics, 31 empty bands): 17 s on 4 vCPUs (Intel Xeon).", "Together these used 15 vCPU-minutes."]}}